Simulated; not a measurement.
{"formula": "InSbTe3", "space_group": "P2_1/m", "property": "Seebeck coefficient against doping and temperature", "of": {"carriers": "electrons"}, "method": {"name": "Boltzmann equation at a constant relaxation time, on HSE06's bands with spin–orbit coupling, as our own script fitted them to its levels and r²SCAN's", "program": "The DFT code and BoltzTraP2 26.3.1", "known_error": "In our tests on five undoped semimetals at 300 K, it had the wrong sign in two, and missed the measured coefficients by 8 to 79 μV/K, while it gave another, Fe₂VAl, a false gap of about 1 eV. In later tests with the DFT code on ScAs and WSi₂, whose bands overlap by over 1 eV, it had the right signs, and missed their small coefficients by up to 7 μV/K. Our only test on a doped crystal whose bands overlap by over 0.1 eV in r²SCAN was Cu₃SbSe₄, which is really a semiconductor, and there it missed measured coefficients by up to 370 μV/K."}, "notes": ["BoltzTraP2 interpolated the bands from 737 k-points that symmetry leaves distinct, and misses further points near the edges by about 2 meV.", "Each mass is that of one parabolic band with as many electrons and the same conductivity or Seebeck coefficient. Those are of the electrons alone, and count the undoped crystal's own among them.", "The values without an axis are for grains of all orientations side by side. In so low a symmetry the axes are the conductivity's principal ones, which are found anew at each doping and temperature.", "While one sign of carrier conducts, the coefficient depends on how the relaxation time changes with energy, and not on its length. The second set of values has scattering in proportion to the density of states, which in doped crystals missed measurements by more, nearly always falling short, and sometimes had the wrong sign. Among undoped semimetals it had the measured sign in CoSi, NbP, NbAs, TaAs and ScAs, but on r²SCAN's bands not in Fe₂VAl.", "Doping only moves the Fermi level in the static crystal's bands, which is crude at 10²¹ per cm³. Phonon drag and polarons are left out, and whether the crystal can be so doped or so heated isn't calculated."], "caution": "Some of these results are doubtful; see the notes after them.", "structure": {"cell": {"a": 7.307, "b": 4.265, "c": 10.374, "beta": 89.34}, "sites": [["In", "2e", 0.0833, 0.25, 0.1871], ["Sb", "2e", 0.4122, 0.25, 0.8083], ["Te", "2e", 0.0808, 0.25, 0.6554], ["Te", "2e", 0.4186, 0.25, 0.3479], ["Te", "2e", 0.7631, 0.25, -0.0044]], "relaxed_in": "r²SCAN+rVV10", "starting_structure": "a calculated one from the Alexandria database"}, "values": {"net_doping_per_cm3": [1e+18, 1e+19, 1e+20, 1e+21], "seebeck_coefficient_microvolt_per_K": {"300 K": [-7, -13, -34, -29], "600 K": [-21, -26, -68, -54], "900 K": [-46, -50, -84, -74]}, "seebeck_coefficient_with_scattering_by_density_of_states_microvolt_per_K": {"300 K": [-112, -110, 13, -5], "600 K": [-75, -70, -12, -7], "900 K": [-52, -49, -25, -3]}, "seebeck_coefficient_by_axis_microvolt_per_K": {"best conducting": {"300 K": [-10, -19, -42, -30], "600 K": [-33, -39, -76, -55], "900 K": [-55, -58, -85, -74]}, "second": {"300 K": [-23, -29, -27, -24], "600 K": [-42, -47, -68, -45], "900 K": [-67, -71, -97, -62]}, "third": {"300 K": [31, 34, -28, -36], "600 K": [57, 53, -44, -69], "900 K": [16, 11, -53, -93]}}, "conductivity_over_relaxation_time_1e18_per_ohm_m_s": {"300 K": [8.6, 8.7, 15, 90], "600 K": [12, 12, 16, 86], "900 K": [17, 17, 20, 81]}, "conductivity_over_relaxation_time_by_axis_1e18_per_ohm_m_s": {"best conducting": {"300 K": [12, 12, 20, 120], "600 K": [15, 16, 21, 110], "900 K": [21, 21, 25, 100]}, "second": {"300 K": [9.4, 9.6, 20, 99], "600 K": [14, 15, 21, 95], "900 K": [21, 21, 25, 89]}, "third": {"300 K": [4.7, 4.6, 4.2, 55], "600 K": [6.5, 6.3, 6.1, 53], "900 K": [9.7, 9.6, 10, 51]}}, "undoped_seebeck_coefficient_microvolt_per_K": {"300 K": -6, "600 K": -20, "900 K": -46}, "undoped_seebeck_coefficient_with_scattering_by_density_of_states_microvolt_per_K": {"300 K": -112, "600 K": -75, "900 K": -52}, "undoped_seebeck_coefficient_by_axis_microvolt_per_K": {"best conducting": {"300 K": -9, "600 K": -33, "900 K": -54}, "second": {"300 K": -22, "600 K": -41, "900 K": -67}, "third": {"300 K": 31, "600 K": 57, "900 K": 16}}, "undoped_conductivity_over_relaxation_time_1e18_per_ohm_m_s": {"300 K": 8.6, "600 K": 12, "900 K": 17}, "undoped_conductivity_over_relaxation_time_by_axis_1e18_per_ohm_m_s": {"best conducting": {"300 K": 12, "600 K": 15, "900 K": 21}, "second": {"300 K": 9.4, "600 K": 14, "900 K": 21}, "third": {"300 K": 4.7, "600 K": 6.5, "900 K": 9.7}}, "undoped_carriers_of_each_sign_per_cm3": {"300 K": 3.6e+19, "600 K": 6e+19, "900 K": 1e+20}, "fermi_level_above_the_conduction_band_bottom_eV": {"300 K": [0.1, 0.1, 0.22, 0.55], "600 K": [0.13, 0.13, 0.21, 0.54], "900 K": [0.15, 0.16, 0.21, 0.52]}, "conductivity_mass_in_electron_masses": {"300 K": [0.17, 0.17, 0.19, 0.31], "600 K": [0.19, 0.19, 0.21, 0.33], "900 K": [0.23, 0.23, 0.24, 0.35]}, "seebeck_mass_in_electron_masses": {"300 K": [0.34, 0.34, 0.26, 0.97], "600 K": [0.33, 0.33, 0.38, 0.92], "900 K": [0.45, 0.46, 0.52, 0.85]}, "highest_power_factor_over_relaxation_time_1e10_W_per_m_K2_s": {"300 K": 8.7, "600 K": 29, "900 K": 49}, "doping_at_that_power_factor_per_cm3": {"300 K": 5e+20, "600 K": 6e+20, "900 K": 7e+20}, "seebeck_coefficient_at_that_power_factor_microvolt_per_K": {"300 K": -42, "600 K": -71, "900 K": -91}, "with_a_coefficient_of_at_least_100_microvolt_per_K": {"highest_power_factor_over_relaxation_time_1e10_W_per_m_K2_s": {"900 K": 47}, "doping_at_that_power_factor_per_cm3": {"900 K": 5e+20}, "seebeck_coefficient_at_that_power_factor_microvolt_per_K": {"900 K": -100}}, "overlap_of_these_bands_eV": 0.12}, "ground_state": {"method": "r²SCAN+rVV10", "program": "dft", "energy_above_hull_meV_per_atom": 13, "magnetic_order": "none"}, "notes_on_the_results": {"notes": ["The bands are r²SCAN's, corrected by a fit to HSE06's own levels at 62 k-points. Near the edges the fit misses a point that is left out of it by about 17 meV, on average.", "The bands have an overlap of 0.12 eV, against an overlap of 0.18 eV in r²SCAN with spin–orbit coupling. A narrow gap or an overlap can change much with the method, and these results with it. HSE06 was made self-consistent on a thin k-mesh, which can widen a narrow gap by about 0.05 eV.", "Within 0.3 eV of their bottom, the conduction bands have minima at a point near k = (0.42, 0.02, −0.11) (2 valleys), at the zone-boundary point k = (0.5, 0.5, 0.5) (one valley, shared by 2 bands, 0.23 eV higher) and at a point near k = (0.21, 0.23, 0.14) (4 valleys, 0.29 eV higher). Here k is in the reciprocal axes of the conventional cell. Near the conduction band's bottom the fit misses one of HSE06's own levels by 31 meV, so a valley there may be only the fit's, and the electrons' masses and coefficients may be well off. Valleys with a barrier of under 15 meV between them count as one.", "If the real crystal has a gap, even HSE06 may leave it too narrow or closed, since the structure was relaxed without one, which can move the bonds that set it.", "The undoped crystal's own electrons and holes change the coefficient by 10 μV/K or more up to 10¹⁹ per cm³ at 300 K, up to 10²⁰ at 600 K and up to 10²⁰ at 900 K, and the second set's often at heavier doping and lower temperature too. Those values hang on the overlap, and on giving electrons and holes the same relaxation time.", "The undoped values hang on the overlap, and the coefficient above all on the assumption that electrons and holes have the same relaxation time.", "The highest power factor is sought among the dopings of 10¹⁷ to 10²¹ per cm³ that give the coefficient the carriers' own sign, and leave the Fermi level within 0.5 eV of the overlap. At 300, 600 and 900 K its coefficient is under 100 μV/K in size, so the carriers' own conduction of heat would leave a poor thermoelectric.", "The remaining notes are on the crystal's structure and ground state.", "The crystal's relaxation moved far from the starting structure.", "The ground state's bands, in r²SCAN+rVV10, touch or overlap only slightly, and that functional can close a real gap."]}, "run_times": {"this_property": ["r²SCAN single point, 2 runs (10 atoms): 8 s (36 k-points) and 20 s (120 k-points) on 4 vCPUs (AMD EPYC).", "r²SCAN single point (10 atoms, 280 k-points): 7 s on 16 vCPUs (AMD EPYC).", "r²SCAN single point with band energies, 3 runs (10 atoms, 144 k-points): from 10 s (bands at 19 k-points) to 17 s (bands at 222 k-points) on 16 vCPUs (AMD EPYC), summing to 38 s.", "r²SCAN+SOC single point with band energies, 14 runs (10 atoms, 168 k-points): from 27 s (bands at 8 k-points) to 73 s (bands at 87 k-points) on 16 vCPUs (AMD EPYC), summing to 12 min.", "Gaussian-process model of a hybrid's correction to the bands, 5 runs: 2 s each on 4 vCPUs (AMD EPYC), summing to 10 s.", "HSE06+SOC single point with band energies, 5 runs (10 atoms, 18 k-points, light settings): from 63 s to 83 s (both of those: bands at 12 k-points) on 32 vCPUs (AMD EPYC), summing to 6.0 min.", "BoltzTraP2, band interpolation and Boltzmann transport (10 atoms, 7 bands, 737 irreducible k-points): 19 s on 4 vCPUs (AMD EPYC).", "BoltzTraP2, band interpolation and search for valleys (10 atoms, 7 bands, 737 irreducible k-points): 17 s on 4 vCPUs (AMD EPYC).", "Together these used 6.6 vCPU-hours."]}}